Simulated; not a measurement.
{"formula": "BaGe2", "space_group": "I4_1/amd", "property": "relaxed structure and formation energy", "method": {"name": "r²SCAN", "program": "dft", "known_error": "On alloys and other crystals with few anions or none in our tests, it missed measured formation enthalpies by 0.05 eV per atom and volumes by 1.5% on average. Its competing phases and elements may have used one too. Put on one zero, their energies agreed within 0.13 meV per atom in nine of ten, but about one magnetic run in fifty ended in another state."}, "notes": ["A learned potential took the relaxation's first steps, and DFT finished it. No distortion of lower symmetry was looked for, except any that an order of spins or orbitals brings, so the crystal may be unstable against one.", "The hull is built from a list of measured and predicted phases of these elements, in the same method. Most of those were relaxed by a learned potential and then loosely by DFT, which in a few left the potential's cell as it was.", "The states at the Fermi level are averaged over about 0.1 eV.", "The measured crystal that matches it was made under high pressure, and may be only metastable at normal pressure.", "The formation energy is relative to bcc Ba and diamond Ge.", "A real form can lie above another if it is made at high pressure or temperature. DFT can also misrank two forms, as r²SCAN puts rutile above anatase, and hcp Co above bcc."], "structure": {"origin_choice": 2, "cell": {"a": 4.793, "c": 14.722}, "sites": [["Ba", "4a", 0, 0.75, 0.125], ["Ge", "8e", 0, 0.25, 0.292]], "relaxed_in": "r²SCAN", "before_relaxation": {"source": "a measured one from the Crystallography Open Database", "space_group": "I4_1/amd", "origin_choice": 2, "cell": {"a": 4.769, "c": 14.737}, "sites": [["Ba", "4a", 0, 0.75, 0.125], ["Ge", "8e", 0, 0.25, 0.2918]]}}, "values": {"formation_energy_eV_per_atom": -0.582, "energy_above_hull_meV_per_atom": 49, "cohesive_energy_eV_per_atom": 3.85, "band_gap_eV": 0.0, "states_at_fermi_level_per_eV_per_atom": 0.37, "unenhanced_sommerfeld_coefficient_mJ_per_K2_per_mol_of_atoms": 0.86, "density_g_per_cm3": 5.55, "volume_Å3_per_atom": 28.19, "magnetic_order": "none", "dimensions_of_bonding": 3, "is_polar": false, "nearest_neighbours_Å": {"Ge–Ge": 2.44, "Ba–Ge": 3.43}, "neighbours": {"Ba": "12 Ge (4 at 3.43 and 8 at 3.60 Å)", "Ge": "3 Ge (1 at 2.44 and 2 at 2.70 Å) and 6 Ba (2 at 3.43 and 4 at 3.60 Å)"}, "lowest_mixture_of_other_formulas": [{"formula": "Ba3Ge5", "space_group": "Cmcm", "share_of_atoms": 0.889, "formation_energy_eV_per_atom": -0.643, "structure_is_from": "the Materials Project"}, {"formula": "Ge", "share_of_atoms": 0.111}], "energy_above_that_mixture_meV_per_atom": -11}, "measured": ["Measured at an unlisted temperature: a = 4.769 Å and c = 14.737 Å (Zeitschrift für Naturforschung B 35, 397, 1980; COD 7221343). That crystal was made under high pressure. The relaxed volume is 0.9% larger. In the measured cell, the relaxed fractional coordinates put every atom within 0.01 Å of its measured place.", "Measured on BaGe2 (orthorhombic, Pnma): band gap 1.0 eV.", "Measured: density 5.6 g/cm³ (alpha-ThSi2 type, high-pressure phase, measured density).", "Measured: volume 27.93 Å³/atom (diffraction)."], "notes_on_the_results": {"notes": ["The crystal lies 49 meV per atom above another structure of this formula, one from the Materials Project in space group Pnma. That structure has a formation energy of −0.631 eV per atom and 30.6 Å³ per atom, and is listed with 24 atoms in its primitive cell. On its own mesh of k-points, that structure's gap is 0.8 eV in r²SCAN (a full calculation, which looks between those k-points, may find it up to 1 eV narrower, or closed). The Materials Project or the COD lists a sample in that space group.", "The relaxed crystal is itself among the listed phases, one from the Materials Project, and the Materials Project or the COD lists a sample in its space group.", "No moments survive from a start with parallel spins."]}, "run_times": {"relaxation_and_ground_state": ["r²SCAN single point, 4 runs (6 atoms): from 5 s (243 k-points, light settings) to 10 s (512 k-points) on 4 vCPUs (AMD EPYC), summing to 29 s.", "r²SCAN relaxation (6 atoms, 243 k-points, 4 steps): 10 s on 4 vCPUs (AMD EPYC).", "r²SCAN single point with band energies (6 atoms, 256 k-points, bands at 128 k-points): 13 s on 4 vCPUs (AMD EPYC).", "Together these used 3.5 vCPU-minutes."]}}